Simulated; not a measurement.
{"formula": "ScPd14Ga", "space_group": "P4/mmm", "property": "Bader charges", "method": {"name": "r²SCAN, with Bader's analysis of the density", "program": "our DFT code", "known_error": "In our tests on over 100 crystals, our DFT code's and VASP's mean charges of an element differed by 0.01 e in the median, and by about 0.3 e at most, in perchlorates, where our DFT code's match a calculation with all the electrons."}, "notes": ["Sites are numbered by element in the order of the structure's list, and are given only where an element's atoms differ by 0.05 e or more.", "A Bader charge is not an oxidation state: in a salt it's usually smaller, and in an alloy it also counts how the atoms share the space.", "Our own script averages the atoms' charges, and gives any maximum of the density on a bond between two like atoms of a non-metal or metalloid to those atoms.", "Electrons between the atoms, as in an electride, count as an atom's unless the density has a maximum there."], "values": {"mean_charges_e": {"Sc": 1.66, "Pd": -0.17, "Ga": 0.71}, "charges_of_unlike_sites_e": {"Pd1": -0.02, "Pd2": -0.03, "Pd3": -0.05, "Pd4": -0.31, "Pd5": -0.2}, "mean_basin_volumes_Å3": {"Sc": 9.5, "Pd": 15.7, "Ga": 11.9}}, "structure": {"cell": {"a": 5.556, "c": 7.796}, "sites": [["Sc", "1a", 0, 0, 0], ["Pd", "1b", 0, 0, 0.5], ["Pd", "1d", 0.5, 0.5, 0.5], ["Pd", "2e", 0, 0.5, 0.5], ["Pd", "2f", 0, 0.5, 0], ["Pd", "8r", 0.2517, 0.2517, 0.2463], ["Ga", "1c", 0.5, 0.5, 0]], "relaxed_in": "r²SCAN", "starting_structure": "a calculated one from the Alexandria database"}, "ground_state": {"method": "r²SCAN", "program": "our DFT code", "energy_above_hull_meV_per_atom": 28, "magnetic_order": "none"}, "run_times": {"this_property": ["Our DFT code, r²SCAN single point with Bader charges (16 atoms, 864 k-points): 44 s on 16 vCPUs (Intel Xeon)."]}}